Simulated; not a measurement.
{"formula": "Sr4MgRe2O12", "space_group": "R-3m", "property": "relaxed structure and formation energy", "method": {"name": "r²SCAN", "program": "dft", "known_error": "On oxides and halides in our tests, it missed measured formation enthalpies by 0.07 eV per atom and volumes by 1% on average. Its competing phases and elements may have used one too. Put on one zero, their energies agreed within 0.13 meV per atom in nine of ten, but about one magnetic run in fifty ended in another state."}, "notes": ["The values with spin–orbit coupling rest on a further run, with no atom moved. All the others leave it out.", "The hull is built from a list of measured and predicted phases of these elements, in the same method. Most of those were relaxed by a learned potential and then loosely by DFT, which in a few left the potential's cell as it was.", "In our tests the cohesive energies of 22 transition metals missed by 0.4 eV per atom on average, and a compound carries its elements' errors in proportion.", "A label such as Sr1 counts that element's sites, in the structure's order.", "The formation energy is relative to fcc Sr (ferromagnetic in r²SCAN, unlike the real metal; the moments lower that metal by about 8 meV per Sr atom), hcp Mg, hcp Re and O₂ molecules.", "The gap in r²SCAN is typically 20 to 30% too narrow, by our tests."], "caution": "Some of these results are doubtful; see the notes after them.", "structure": {"cell": {"a": 5.534, "c": 26.797}, "sites": [["Sr", "6c", 0, 0, 0.1324], ["Sr", "6c", 0, 0, 0.2915], ["Mg", "3a", 0, 0, 0], ["Re", "6c", 0, 0, 0.4206], ["O", "18h", 0.1591, 0.8409, 0.623], ["O", "18h", 0.1622, 0.8378, 0.4563]], "relaxed_in": "r²SCAN", "before_relaxation": {"source": "a calculated one from the Materials Cloud three-dimensional crystals database, as copied in the data set Massive Atomic Diversity", "space_group": "R-3m", "cell": {"a": 5.512, "c": 26.661}, "sites": [["Sr", "6c", 0, 0, 0.1327], ["Sr", "6c", 0, 0, 0.2912], ["Mg", "3a", 0, 0, 0], ["Re", "6c", 0, 0, 0.4208], ["O", "18h", 0.1594, 0.8406, 0.623], ["O", "18h", 0.1633, 0.8367, 0.4569]]}}, "values": {"formation_energy_eV_per_atom": -2.66, "energy_above_hull_meV_per_atom": 0, "cohesive_energy_eV_per_atom": 5.72, "band_gap_eV": 2.25, "gap_is_direct": false, "least_direct_gap_eV": 2.31, "density_g_per_cm3": 6.58, "volume_Å3_per_atom": 12.47, "magnetic_order": "none", "formation_energy_with_spin_orbit_eV_per_atom": -2.653, "band_gap_with_spin_orbit_eV": 2.21, "least_direct_gap_with_spin_orbit_eV": 2.27, "dimensions_of_bonding": 3, "is_polar": false, "nearest_neighbours_Å": {"Re–O": 1.83, "Mg–O": 2.04, "Sr–O": 2.66}, "neighbours": {"Sr1": "12 O (3 at 2.66, 6 at 2.78 and 3 at 2.91 Å) [SrO₁₂ anticuboctahedron]", "Sr2": "12 O (3 at 2.72, 3 at 2.75 and 6 at 2.77 Å) [SrO₁₂ cuboctahedron]", "Mg": "6 O at 2.04 Å [MgO₆ octahedron]", "Re": "6 O (3 at 1.83 and 3 at 1.92 Å) [ReO₆ octahedron, angles 87 to 95°]", "O1": "1 Re at 1.92 Å, 1 Mg at 2.04 Å and 4 Sr (1 at 2.75, 2 at 2.77 and 1 at 2.91 Å)", "O2": "1 Re at 1.83 Å and 4 Sr (1 at 2.66, 1 at 2.72 and 2 at 2.78 Å)"}, "shortest_distances_of_other_pairs_Å": {"Sr–Mg": 3.39, "Sr–Re": 3.42, "Sr–Sr": 3.69, "Mg–Re": 3.96}, "lowest_mixture_of_other_formulas": [{"formula": "Sr5Re2O12", "space_group": "R-3c", "share_of_atoms": 0.75, "formation_energy_eV_per_atom": -2.682, "structure_is_from": "the Materials Project"}, {"formula": "SrRe2O8", "space_group": "R-3", "share_of_atoms": 0.145, "formation_energy_eV_per_atom": -2.192, "structure_is_by_analogy": true}, {"formula": "MgO", "space_group": "Fm-3m", "share_of_atoms": 0.105, "formation_energy_eV_per_atom": -2.973, "structure_is_from": "the Materials Project"}], "energy_above_that_mixture_meV_per_atom": -19}, "notes_on_the_results": {"notes": ["A learned potential took the relaxation's first steps, and DFT finished it. Its relaxation looked for no distortion of lower symmetry, except any that an order of spins or orbitals brings. A separate calculation of its harmonic phonons, in the same method, gave an imaginary mode. That may mean that the crystal would distort at 0 K. These values are for the structure as given.", "Through its 12 O, Sr1 shares faces with 7 Sr, 1 Mg and 3 Re, and corners with 9 Sr and 3 Re. Through its 12 O, Sr2 shares faces with 7 Sr, 3 Mg and 4 Re, and corners with 9 Sr. Through its 6 O, Mg shares faces with 8 Sr, and corners with 6 Re. Through its 6 O, Re shares faces with 7 Sr, and corners with 3 Sr and 3 Mg.", "Another structure of this formula, one from our own calculations in space group R-3, lies 3 meV per atom below the crystal, which counts as a tie, and has nearly the same volume.", "No moments survive from a start with parallel spins.", "The band gap is indirect, from Γ to a point near k = (0.42, 0, 1.24). The least direct gap lies at a point near k = (0.39, 0, 1.1). Here k is in the reciprocal axes of the conventional cell."]}, "run_times": {"relaxation_and_ground_state": ["r²SCAN single point, 3 runs (19 atoms): from 7 s (36 k-points) to 16 s (196 k-points) on 4 vCPUs (AMD EPYC), summing to 34 s.", "r²SCAN relaxation (19 atoms, 49 k-points, 6 steps): 15 s on 4 vCPUs (AMD EPYC).", "r²SCAN single point with band energies, 2 runs (19 atoms, 49 k-points): 10 s (bands at 10 k-points) and 17 s (bands at 36 k-points) on 4 vCPUs (AMD EPYC).", "r²SCAN+SOC single point with band energies (19 atoms, 36 k-points, bands at 11 k-points): 11 s on 16 vCPUs (AMD EPYC).", "Together these used 8.0 vCPU-minutes."]}}